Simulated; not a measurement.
{"formula": "MgCd7O8", "space_group": "P3m1", "property": "point defect", "of": {"defect": "Li on Mg's site"}, "method": {"name": "DD-RSH-CAM supercell at one k-point, with the atoms held where r²SCAN left them after a search in PBEsol, and corrected for its size", "program": "VASP 6.6.1, with our DFT code for the band gap and the permittivities, and pydefect 0.10.1 for the correction", "known_error": "Four deep acceptors' levels were 0.4 to 1.2 eV deeper than measured."}, "notes": ["VASP then ran DD-RSH-CAM on four of the defect's structures and on the perfect cell, with the atoms held. Those are the states that were stable in r²SCAN or might become so, and the hybrid hasn't tested any other charge. The valence-band top is the perfect cell's highest level, moved by r²SCAN's step from its k-point to the true top, and the gap of 2.2 eV is DD-RSH-CAM's by our DFT code. DD-RSH-CAM's share of exact exchange falls from 100% at short range to 18% at long range, which is the inverse of the crystal's electronic permittivity, and is half way between at 0.4 Å.", "This Li has no valence electron left to give once the defect's charge is −1, so at +1 the further holes are on the host's atoms. Only the nearest neighbours are listed, so longer bonds may be left out.", "In our tests on nine oxides of Zn, Cd or main-group metals, DD-RSH-CAM's gap was always wider than the measured one, by 0.7 eV on average. So this gap may be too wide, and levels may lie nearer one edge or both than is given.", "The remaining notes are on the crystal's structure and ground state.", "The gap of an oxide of Zn, Cd, In or tetravalent Sn in r²SCAN is often half the real one."], "caution": "Some of these results are doubtful; see the notes after them.", "structure": {"cell": {"a": 7.184, "c": 5.597}, "sites": [["Mg", "1a", 0, 0, 0], ["Cd", "1b", "1/3", "2/3", 0.4919], ["Cd", "3d", 0.5026, 0.4974, 0.9916], ["Cd", "3d", 0.8376, 0.1624, 0.498], ["O", "1a", 0, 0, 0.3512], ["O", "1b", "1/3", "2/3", 0.8873], ["O", "3d", 0.5019, 0.4981, 0.3877], ["O", "3d", 0.8464, 0.1536, 0.8947]], "relaxed_in": "r²SCAN", "starting_structure": "a calculated one, made by putting other elements into a structure from the Materials Project or the Crystallography Open Database and relaxing it with the learned potential PET-OMat"}, "values": {"host_band_gap_eV": 2.21, "stable_charges": [1, 0, -1], "transition_levels": [{"charges": "+1/0", "above_valence_band_eV": 0.91, "below_conduction_band_eV": 1.3}, {"charges": "0/-1", "above_valence_band_eV": 1.18, "below_conduction_band_eV": 1.03}]}, "ground_state": {"method": "r²SCAN", "program": "our DFT code", "energy_above_hull_meV_per_atom": 89, "magnetic_order": "none"}, "notes_on_the_results": {"notes": ["Those differ slightly, which adds to the error of any difference between the runs, and can by itself fail a check.", "Charges from +1 to −1 were calculated, in a supercell of 96 atoms whose images lie 11.2 Å apart. There, at one mean-value k-point, away from Γ, VASP relaxed ten defect structures with PBEsol, and then, with r²SCAN, the best at each charge that the defect held. A relaxation stops, often at its first step in the second functional, once it is predicted to gain under 4 meV more in the first or 8 meV in the second, and that gain is counted. One that runs out of steps may have up to 50 meV left. The size correction (after Kumagai and Oba) uses a static permittivity of 9.7 to 11.0 by axis, from our DFT code's perturbation theory with r²SCAN. That functional gives this crystal a direct gap of only 0.51 eV, so the permittivity is a rough one, from a coarse k-mesh that avoids the points of high symmetry.", "As the Fermi level rises through the gap, the defect's charge goes from +1 to 0, then −1. (+1/0) lies 0.91 eV above the valence-band top and 1.30 eV below the conduction-band bottom. (0/−1) lies 1.18 eV above the valence-band top and 1.03 eV below the conduction-band bottom.", "Counting from the valence-band top, the study from r²SCAN's energies, in HSE06's gap of 1.5 eV, has (+1/0) at 0.20 eV; (0/−1) at 0.38 eV. That puts (+1/0) 1.26 eV and (0/−1) 1.08 eV below HSE06's conduction-band bottom. That study's energy at a charge of 0 isn't plain r²SCAN's, whose self-interaction tends to spread a carrier. The trapped hole's energy is taken from its orbital, as calculated in the same structure without that carrier.", "At a charge of −1, it has 4 O at 1.94 to 2.07 Å, where Mg had 4 O at 1.97 to 2.00 Å. At a charge of 0, with one unpaired electron and 80% of the atoms' spin on one O, it has 4 O at 1.91 to 2.22 Å, where Mg had 4 O at 1.97 to 2.00 Å. At a charge of +1, it has 4 O at 1.91 to 2.00 Å, where Mg had 4 O at 1.97 to 2.00 Å, and lies 0.4 Å off the site, and one O atom has moved 1.1 Å off its site, and two O have formed a bond of 1.53 Å.", "At a charge of +1, DD-RSH-CAM leaves a force of 1.0 eV/Å, net of any in the perfect cell, on an atom, so that state might gain up to some tenths of an eV by relaxing. With self-interaction taken out, the study in r²SCAN traps a hole 0.38 eV from the valence-band top, at a charge of 0. Methods can differ by half an eV or more on such a carrier, even on one structure."]}, "run_times": {"this_property": ["Our DFT code, r²SCAN DFPT permittivity and Born charges with their ground state (16 atoms, 189 k-points, further k-points of its own for the field's response): 2.4 min on 16 vCPUs (AMD EPYC).", "Our DFT code, RPA@r²SCAN dielectric matrix at one q-point with its ground state (16 atoms, 9 k-points, 1,043 empty bands, 150 eV screening cutoff): 97 s on 16 vCPUs (Intel Xeon).", "Our DFT code, DD-RSH-CAM single point (16 atoms, 80 k-points): 56 s on 16 vCPUs (AMD EPYC).", "Our DFT code, r²SCAN single point (16 atoms, 48 k-points): 10 s on 4 vCPUs (Intel Xeon).", "Our DFT code, HSE06 single point (16 atoms, 80 k-points): 66 s on 16 vCPUs (AMD EPYC).", "Our DFT code, r²SCAN single point with band energies (16 atoms, 96 k-points, bands at 4 k-points): 20 s on 4 vCPUs (AMD EPYC).", "Our DFT code, r²SCAN DFPT permittivity and Born charges with their ground state (16 atoms, 36 k-points): 3.5 min on 16 vCPUs (AMD EPYC).", "Our DFT code, r²SCAN DFPT Γ-point phonons with their ground state (16 atoms, 36 k-points): 27 min on 16 vCPUs (AMD EPYC).", "pydefect, finite-size charge corrections, 17 runs: 2 to 4 s each on 4 vCPUs, summing to 44 s.", "Its runs, timed or not, include those on the perfect crystal, and the semilocal search for the defect's structures."]}}